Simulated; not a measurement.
{"formula": "BaSO4", "space_group": "Cmcm", "property": "refractive index and optical absorption", "method": {"name": "r²SCAN by independent particles, moved to HSE06's gap, without excitons, local fields, phonons or spin–orbit coupling", "program": "dft", "known_error": "In our tests on 54 crystals with direct gaps over 1.2 eV, it missed the refractive index measured below the gap by 3% on average, while Abbe numbers were about a quarter too high, and absorption near the edge was often only half the measured."}, "notes": ["The onsets share the error of HSE06's gap. In our tests on 19 crystals other than halides to which it gave over 6 eV, HSE06 missed the measured gap, mostly an edge of absorption, by 0.65 eV on average, and was usually too narrow.", "The remaining notes are on the crystal's structure and ground state.", "The gap in r²SCAN is typically 20 to 30% too narrow, by our tests."], "structure": {"cell": {"a": 7.614, "b": 6.875, "c": 7.793}, "sites": [["Ba", "4c", 0, 0.1728, 0.25], ["S", "4c", 0, 0.6721, 0.25], ["O", "8f", 0, 0.2002, 0.5966], ["O", "8g", 0.1574, 0.5453, 0.25]], "relaxed_in": "r²SCAN", "starting_structure": "a calculated one from the Alexandria database"}, "values": {"refractive_index_at_long_wavelengths": 1.59, "electronic_permittivity": 2.52, "refractive_index_at_589_nm": 1.6, "refractive_index_at_589_nm_by_polarisation": {"along a": 1.59, "along b": 1.62, "along c": 1.59}, "birefringence_at_long_wavelengths": 0.03, "birefringence_at_589_nm": 0.032, "abbe_number": 76, "onset_of_direct_absorption_at_1_per_μm_eV": 8.4, "onset_above_band_gap_eV": 0.92, "onset_of_direct_absorption_at_10_per_μm_eV": 8.65, "direct_absorption_at_589_nm_per_μm": 0, "efficiency_of_an_ideal_solar_cell_0.5_μm_thick_by_direct_absorption_percent": 0.0}, "measured": ["Measured on BaSO4 (orthorhombic): refractive index 1.637 (single value listed).", "Measured on BaSO4 (barite, Pnma): refractive index 1.637 (single crystal, at 589 nm).", "Measured on BaSO4 (barite): refractive index 1.636 (single value listed for biaxial crystal).", "Measured on BaSO4 (barite, Pnma): refractive index 1.636.", "Measured on BaSO4 (rhombic, Pnma): refractive index 1.64 (anisotropic).", "Measured on BaSO4 (barite, Pnma): refractive index 1.64 (at 589.3 nm).", "Measured on BaSO4 (baryte, Pnma): refractive index 1.648 (at 589.3 nm, birefringent).", "Measured on BaSO4 (barytes, Pnma): size of the birefringence 0.012 (at 589 nm, gamma minus alpha).", "Measured on BaSO4 (baryte, Pnma): size of the birefringence 0.012 (single crystal, at 589 nm).", "Measured on BaSO4 (barite, Pnma): size of the birefringence 0.012 (at 589 nm, approximate value)."], "ground_state": {"method": "r²SCAN", "program": "dft", "energy_above_hull_meV_per_atom": 46, "magnetic_order": "none"}, "notes_on_the_results": {"notes": ["Every transition is moved up by 1.12 eV, which makes the least direct gap 7.56 eV, as in HSE06. The band gap in HSE06 is 7.47 eV, and without phonons nothing is absorbed between the two.", "The transition across r²SCAN's least direct gap, at Γ, is forbidden or nearly so: its Kane energy 2|p|²/m is under 0.01 eV. The first transition at that point whose mean Kane energy is 1 eV or more lies 1.62 eV higher.", "Direct absorption that is under 1 per μm, but can still matter in a thick piece, begins at the least direct gap of 7.56 eV.", "The polarisations' onsets lie close together: their spread, from where one reaches 1 per μm to where all do, is 0.01 eV.", "Up to 15 eV, the mean ε₂, smoothed by 0.1 eV, has peaks of 2.4 at 9.7 eV and 3.9 at 11.2 eV.", "The remaining notes are on the crystal's structure and ground state.", "The crystal lies 46 meV per atom above another structure of this formula, a measured one (COD 8107510) in space group Pnma."]}, "run_times": {"this_property": ["HSE06 single point (12 atoms, 32 k-points): 6 s on 16 vCPUs (AMD EPYC).", "r²SCAN single point with independent-particle optics (12 atoms, 96 k-points, 48-point k-mesh for the optics, 95 bands, k·p interpolation between the k-points): 93 s on 4 vCPUs (Intel Xeon).", "r²SCAN single point with independent-particle optics (12 atoms, 96 k-points, 1 k-point for the optics, 38 empty bands): 31 s on 4 vCPUs (Intel Xeon).", "Together these used 9.9 vCPU-minutes."]}}